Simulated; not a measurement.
{"formula": "LaFeN3", "space_group": "P-1", "property": "dielectric response", "method": {"name": "PBEsol+U (U = 3.5 eV on Fe) perturbation theory, at 0 K, in its magnetic order", "program": "dft", "known_error": "In our tests of PBEsol on magnetic insulators, nearly all with a U, the electronic permittivity was typically 17% above the measured one (17 crystals, whose mean errors ran from 5 to 40%), and the static one typically 15% off, mostly too high, and at worst by about 43% (19, many measured at room temperature)."}, "notes": ["HSE06, or a U, can also open a gap in a crystal that is really a metal, and an insulator's response then doesn't apply to it.", "The remaining notes are on the crystal's structure and ground state.", "r²SCAN can give a metal moments that are too large, or that the real one lacks, and can choose the wrong order."], "caution": "Some of these results are doubtful; see the notes after them.", "values": {"static_permittivity": null, "electronic_permittivity": null, "ionic_permittivity": null, "refractive_index": null, "principal_refractive_indices": null, "birefringence": null, "reflectance_below_the_gap": null, "electronic_polarisability_Å3_per_formula_unit": null, "static_permittivity_tensor": null, "electronic_permittivity_tensor": null, "born_charges_e": null, "infrared_active_frequencies_cm-1": null, "permittivity_that_each_adds": null, "other_optical_frequencies_cm-1": null, "highest_polar_longitudinal_frequency_cm-1": null}, "structure": {"cell": {"a": 4.065, "b": 5.432, "c": 6.404, "alpha": 72.73, "beta": 82.2, "gamma": 79.83}, "sites": [["La", "2i", 0.2243, 0.1717, 0.2332], ["Fe", "2i", 0.3606, 0.3914, 0.6682], ["N", "2i", 0.0026, 0.2925, 0.8445], ["N", "2i", 0.3, 0.7291, 0.0871], ["N", "2i", 0.3612, 0.7465, 0.5422]], "relaxed_in": "r²SCAN", "starting_structure": "a guess, made by putting other elements into another crystal's structure, and relaxing or resizing it with learned potentials"}, "ground_state": {"method": "r²SCAN", "program": "dft", "energy_above_hull_meV_per_atom": 150, "magnetic_order": "antiferromagnetic"}, "notes_on_the_results": {"notes": ["In r²SCAN the gap is under 0.3 eV, so the crystal was relaxed again in PBEsol+U, with a U of 3.5 eV on Fe. These results are for that crystal, and the structure that is given is the one from which it began. The new cell is 0.2% smaller, and its gap on the k-mesh is 0.09 eV.", "The numbers that follow are only as calculated, and are too unsure to count as results. In PBEsol+U the gap is only 0.07 eV, under our limit of 0.1 eV, below which the response to a field may not be converged.", "The k-mesh may be coarse for the vibrations. It wasn't refined further, since a small error in their forces would change the static permittivity by under 4%.", "Electronic permittivity ε∞, with the ions held: principal values of 16.82, 24.26 and 80.05, with a mean of 40.38. Well below the gap and above the vibrations, the mean gives a refractive index of 6.354, and the birefringence is 4.846. The least direct gap is only 0.22 eV in PBEsol+U, whose gaps are usually too narrow, so the electronic permittivity and the figures that grow with it may be too large. In our tests r²SCAN's ε∞ was 7% above measurement in GaAs, but 29% in Cu₂O, whose band edge has d states.", "Born charges in e, as means over directions: La +4.52 (principal values +3.42, +4.62 and +5.50), Fe −0.91 (principal values −3.51, +0.27 and +0.52), N1 +0.73 (principal values −1.71, −0.62 and +4.52), N2 −1.34 (principal values −3.18, −0.83 and −0.01), N3 −3.00 (principal values −4.08, −3.30 and −1.61).", "Static permittivity, with the ions free and the cell held: principal values of 27.2, 33.0 and 101, with a mean of 53.7. Of the 13.3 that the ions add to the mean permittivity, 4.12 comes from the vibration at 134 cm⁻¹ (kinetic energy 42% Fe, 40% La and 17% N), 2.77 from that at 175 cm⁻¹ (51% N, 33% La and 16% Fe) and 2.21 from that at 153 cm⁻¹ (44% Fe, 36% La and 21% N). The polar vibrations' mean frequency, weighted by what each adds and taken over inverse squares, is 172 cm⁻¹.", "Optical vibrations at Γ, without the longitudinal shift, run from 76 to 1475 cm⁻¹, and number 27. The lowest optical vibration's kinetic energy is 53% La and 38% Fe, and the highest one's 100% N. With the field that a long polar wave brings, the polar vibrations reach 1418 cm⁻¹ at most, so the highest frequency is still the 1475 of one that isn't polar.", "The crystal has no gap in r²SCAN, and a separate run found one of 0.54 eV in HSE06.", "The remaining notes are on the crystal's structure and ground state.", "The crystal's relaxation began in space group C2/m with 10 atoms in the primitive cell, and didn't keep that symmetry.", "The pattern of the opposed spins is in doubt, since the order that was lowest in rougher runs seems to lack a change of structure by which the ground state gained.", "Against the structure on which the magnetic orders were first compared, the lowest one's relaxation strains the crystal by up to 13.3% and shifts atoms by up to 0.45 Å.", "The ground state's bands, in r²SCAN, touch or overlap only slightly, and that functional can close a real gap."]}, "run_times": {"this_property": ["r²SCAN+U single point, 6 runs (20 atoms, spin-polarised): from 4 s (36 k-points, light settings) to 1.9 min (256 k-points) on 16 vCPUs, summing to 3.0 min.", "r²SCAN+U search for the lowest filling of the orbitals, 2 runs (20 atoms, 12 k-points, spin-polarised, light settings): 26 to 31 s each on 4 vCPUs (Intel Xeon).", "r²SCAN+U relaxation (20 atoms, 80 k-points, spin-polarised, 10 steps): 66 s on 16 vCPUs (Intel Xeon).", "PBEsol+U single point, 4 runs (20 atoms, spin-polarised): from 20 s (36 k-points, light settings) to 36 s (45 k-points) on 4 vCPUs (Intel Xeon), summing to 1.8 min.", "PBEsol+U single point (20 atoms, 324 k-points, spin-polarised): 69 s on 16 vCPUs (Intel Xeon).", "PBEsol+U search for the lowest filling of the orbitals, 2 runs (20 atoms, 12 k-points, spin-polarised, light settings): 14 to 28 s each on 4 vCPUs (Intel Xeon).", "PBEsol+U relaxation (20 atoms, 175 k-points, spin-polarised, 10 steps): 38 s on 16 vCPUs (AMD EPYC).", "PBEsol+U single point with band energies, 3 runs (20 atoms, 324 k-points, spin-polarised): from 28 s (bands at 90 k-points) to 1.8 min (bands at 105 k-points) on 16 vCPUs, summing to 2.9 min.", "PBEsol+U DFPT Γ-point phonons, permittivity and Born charges with their ground state (20 atoms, 175 k-points, 280-point k-mesh for the density and further k-points of its own for the field's response, spin-polarised): 12 min on 32 vCPUs (Intel Xeon).", "Together these used 9.0 vCPU-hours."]}}